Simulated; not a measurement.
{"formula": "La6InSn", "space_group": "P4/mmm", "property": "relaxed structure and formation energy", "method": {"name": "r²SCAN", "program": "dft", "known_error": "On alloys and other crystals with few anions or none in our tests, it missed measured formation enthalpies by 0.05 eV per atom and volumes by 1.5% on average. Its competing phases and elements may have used any of our builds. Put on one zero, their energies agreed within 0.13 meV per atom in nine of ten, but about one magnetic run in fifty ended in another state."}, "notes": ["A learned potential took the relaxation's first steps, and DFT finished it. No distortion of lower symmetry was looked for, except any that an order of spins or orbitals brings, so the crystal may be unstable against one.", "The values with spin–orbit coupling rest on a further run, with no atom moved and the spins started along c. All the others leave it out.", "The hull is built from a list of measured and predicted phases of these elements, in the same method. Most of those were relaxed by a learned potential and then loosely by DFT, which in a few left the potential's cell as it was.", "The states at the Fermi level are averaged over about 0.1 eV.", "A label such as La1 counts that element's sites, in the structure's order.", "The formation energy is relative to double hcp La, tetragonal In and grey Sn.", "Our list of phases has no other structure of this formula, so none was compared.", "r²SCAN puts grey tin, the reference for Sn, about 0.1 eV per atom too far below white tin, the metal (against the real difference in Mehl et al., arXiv:2010.07168). So a metal's formation energy can be about 0.1 eV too high for each Sn atom, as our fit to measured intermetallics also finds, with a wide scatter. That changes its energy above the hull only where elemental Sn is a competing phase."], "caution": "Some of these results are doubtful; see the notes after them.", "structure": {"cell": {"a": 5.068, "c": 10.126}, "sites": [["La", "1a", 0, 0, 0], ["La", "1b", 0, 0, 0.5], ["La", "4i", 0, 0.5, 0.2519], ["In", "1c", 0.5, 0.5, 0], ["Sn", "1d", 0.5, 0.5, 0.5]], "relaxed_in": "r²SCAN", "before_relaxation": {"source": "a calculated one from the Alexandria database", "space_group": "P4/mmm", "cell": {"a": 5.063, "c": 10.102}, "sites": [["La", "1a", 0, 0, 0], ["La", "1b", 0, 0, 0.5], ["La", "4i", 0, 0.5, 0.2531], ["In", "1c", 0.5, 0.5, 0], ["Sn", "1d", 0.5, 0.5, 0.5]]}}, "values": {"formation_energy_eV_per_atom": -0.474, "energy_above_hull_meV_per_atom": 0, "cohesive_energy_eV_per_atom": 4.13, "band_gap_eV": 0.0, "states_at_fermi_level_per_eV_per_atom": 1.11, "unenhanced_sommerfeld_coefficient_mJ_per_K2_per_mol_of_atoms": 2.62, "density_g_per_cm3": 6.81, "volume_Å3_per_atom": 32.51, "magnetic_order": "ferromagnetic", "kind_of_order_is_decided_in_this_method": false, "net_moment_μB_per_formula_unit": 1.47, "formation_energy_with_spin_orbit_eV_per_atom": -0.473, "band_gap_with_spin_orbit_eV": 0.0, "dimensions_of_bonding": 3, "is_polar": false, "nearest_neighbours_Å": {"La–La": 3.57, "La–Sn": 3.57, "La–In": 3.58}, "neighbours": {"La1": "4 In at 3.58 Å and 8 La at 3.60 Å [cuboctahedron]", "La2": "8 La at 3.57 Å and 4 Sn at 3.58 Å [cuboctahedron]", "La3": "8 La (2 at 3.57, 4 at 3.58 and 2 at 3.60 Å), 2 Sn at 3.57 Å and 2 In at 3.60 Å [cuboctahedron]", "In": "12 La (4 at 3.58 and 8 at 3.60 Å) [cuboctahedron]", "Sn": "12 La (8 at 3.57 and 4 at 3.58 Å) [cuboctahedron]"}, "lowest_mixture_of_other_formulas": [{"formula": "La3Sn", "space_group": "Pm-3m", "share_of_atoms": 0.5, "formation_energy_eV_per_atom": -0.556, "structure_is_from": "the Materials Project"}, {"formula": "La3In", "space_group": "P6_3/mmc", "share_of_atoms": 0.5, "formation_energy_eV_per_atom": -0.392, "structure_is_by_analogy": true}], "energy_above_that_mixture_meV_per_atom": 0}, "notes_on_the_results": {"notes": ["The La₃In in the mixture lies 6 meV per atom below a measured form, which is in space group Pm-3m (COD 1538828).", "The relaxed crystal is itself among the listed phases, one from Alexandria.", "The magnetic order is undecided, since the lowest states are too close to rank with confidence. DFT often gives a metal weak moments that the real one lacks, so this one's may not be real.", "Its states at the Fermi level have no value with spin–orbit coupling, since the ground state and the further runs with it and without it don't all have the same net moment, which may or may not be the coupling's doing."]}, "run_times": {"relaxation_and_ground_state": ["The learned potential PET-MAD, first guess at the structure, which DFT may not use (8 atoms): 12 s on 4 vCPUs (AMD EPYC).", "r²SCAN single point, 10 runs (8 atoms): from 10 s (128 k-points, light settings) to 77 s (128 k-points, spin-polarised, light settings) on 4 vCPUs (AMD EPYC), summing to 6.0 min.", "r²SCAN relaxation (8 atoms, 144 k-points, spin-polarised, 4 steps): 16 s on 16 vCPUs (AMD EPYC).", "r²SCAN single point with band energies (8 atoms, 384 k-points, bands at 108 k-points, spin-polarised): 30 s on 16 vCPUs (AMD EPYC).", "r²SCAN single point with density of states (8 atoms, 64 k-points, 512-point k-mesh for the density of states, spin-polarised): 13 s on 16 vCPUs (AMD EPYC).", "r²SCAN+SOC single point with density of states (8 atoms, 64 k-points, 512-point k-mesh for the density of states): 42 s on 16 vCPUs (AMD EPYC).", "Together these used 52 vCPU-minutes."]}}